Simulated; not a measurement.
{"formula": "Zr3Ni8Zn", "space_group": "R3m", "property": "optical response and colour of a metal", "method": {"name": "r²SCAN", "program": "dft", "known_error": "In our tests on 21 metals, its reflectance near 633 nm missed the measured one by 4 percentage points in the median, but by 19 to 28 in copper, TiN and AuAl₂, and in an earlier test by 38 in VN."}, "notes": ["The spectrum is that of independent particles, without local fields or spin–orbit coupling. The free electrons' damping isn't calculated, but taken as 0.1 eV. The transitions between bands are smeared by 0.1 eV, and their lifetimes, which would smooth peaks and dips, are left out.", "A reflectance is a flat surface's at normal incidence, and the colour is that of its mirror reflection in daylight. They and ε are means over polarisations. The film is free-standing and has that mean ε, and the sunlight is AM1.5G. The sphere is far smaller than the wavelength, and a value for a range is a mean over photon energy.", "The lowest plasmon is taken as the first energy at which ε₁ rises through zero with an ε₂ under 2, or under 5 if that zero is sharp. The strongest peak of energy loss can lie far higher. Over 8 eV ε₁ often grazes zero, so the plasmon can be many eV wide, and another zero could have counted. Its energy hasn't been tested against measurement."], "structure": {"cell": {"a": 4.814, "c": 23.705}, "sites": [["Zr", "3a", 0, 0, 0], ["Zr", "3a", 0, 0, 0.1278], ["Zr", "3a", 0, 0, 0.5166], ["Ni", "3a", 0, 0, 0.3184], ["Ni", "3a", 0, 0, 0.8187], ["Ni", "9b", 0.166, 0.834, 0.4026], ["Ni", "9b", 0.1685, 0.8315, 0.9023], ["Zn", "3a", 0, 0, 0.6385]], "relaxed_in": "r²SCAN", "starting_structure": "a calculated one from the Alexandria database"}, "values": {"unscreened_plasma_energy_of_free_electrons_eV": 2.17, "least_unscreened_plasma_energy_over_polarisations_eV": 1.88, "polarisation_of_plasmon_and_onset": "across c", "lowest_plasmon_eV": 15.14, "interband_onset_eV": null, "reflectance_percent": {"450 nm": 57, "550 nm": 59, "633 nm": 62, "650 nm": 63}, "permittivity_at_633_nm": {"ε1": -6.6, "ε2": 24}, "interband_ε2": {"0.5 eV": 103, "0.75 eV": 61, "1 eV": 51, "1.25 eV": 51, "1.5 eV": 44, "2 eV": 23, "3 eV": 16, "5 eV": 8.9}, "plasmonic_quality_−ε1/ε2_at_633_nm": 0.28, "colour_CIELAB": {"L*": 81, "a*": 1, "b*": 3, "C*": 3}, "sunlight_absorbed_by_an_opaque_piece_percent": 36, "daylight_through_a_10_nm_film_percent": 20, "width_of_hyperbolic_range_eV": 0.0, "absorption_of_a_small_sphere_in_water_um2_per_um3": {"400 to 700 nm": 14, "700 to 1350 nm": 3.2}, "mean_interband_ε2_from_800_to_2500_nm": 58}, "ground_state": {"method": "r²SCAN", "program": "dft", "energy_above_hull_meV_per_atom": 24, "magnetic_order": "none"}, "notes_on_the_results": {"notes": ["The free electrons' plasma energy is 2.17 eV (2.3 across c and 1.9 along c). The plasmon is given for light polarised across c, where the crystal conducts best. That polarisation's ε₁ first rises through zero at 0.93 eV, but with an ε₂ of 52 that is too damped to count as a plasmon. The lowest zero that is sharp, or has little loss, is the plasmon at 15.14 eV.", "For light polarised across c, the ε₂ of the transitions between bands is already over 1 at 0.3 eV, the lowest energy that is looked at, so no onset is given. A clear window, in which it stays under 1 just above the plasmon, is looked for only where the plasmon lies under 5 eV.", "The absorption of a small sphere of it in water has no strong, clear peak between 0.5 and 5 eV, but rises to 60 μm² per μm³ by 5 eV. The sphere's plasmon needs ε₁ near −3.5 and a small ε₂.", "From 0.76 eV to 0.92 eV, ε₁ is negative for one polarisation and positive for another, and that is the widest of several such stretches. But to count as hyperbolic it has to be larger in size than ε₂ in both, and no such range is 0.05 eV wide. Within that stretch it comes nearest at 0.88 eV, where ε is −1.7 + 56i across c and 11 + 52i along c."]}, "run_times": {"this_property": ["r²SCAN single point with independent-particle optics (12 atoms, 400 k-points, 203 bands, k·p interpolation between the k-points): 3.3 min on 4 vCPUs (Intel Xeon)."]}}